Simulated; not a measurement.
{"formula": "Rb2Li2SiO4", "space_group": "P-1", "property": "point defect", "of": {"defect": "O vacancy", "site": ["O", "2i", 0.2298, 0.2057, 0.9023]}, "method": {"name": "r²SCAN supercell at one k-point, searched from several starting structures in PBEsol, corrected for its size, and set against HSE06's band edges", "program": "VASP 6.6.1, with our DFT code for the band edges and the permittivity, and pydefect 0.10.1 for the correction", "known_error": "Seven anion vacancies' levels were 0.6 eV from measured ones on average; formation energies were 0.5 eV off for Schottky and Frenkel pairs, nearly all in halides, and a like calculation of neutral oxygen vacancies was 0.8 eV off."}, "notes": ["The remaining notes are on the crystal's structure and ground state.", "The gap in r²SCAN is typically 20 to 30% too narrow, by our tests."], "caution": "Some of these results are doubtful; see the notes after them.", "values": {"host_band_gap_eV": 5.73, "stable_charges": [2, 1, 0], "further_charges_may_be_stable": true, "transition_levels": [{"charges": "+2/+1", "above_valence_band_eV": 2.31, "below_conduction_band_eV": 3.42}, {"charges": "+1/0", "above_valence_band_eV": 2.98, "below_conduction_band_eV": 2.75}], "formation_energy_with_fermi_level_at_valence_band_top_eV": {"+2": -4.27, "+1": -1.96, "0": 1.02}, "formation_energy_with_fermi_level_in_mid_gap_eV": 0.9, "growth_for_these_energies": {"favours_the_defect": "most", "chemical_potentials_from_elements_at_0_K_eV": {"O": -4.96}, "in_equilibrium_with": ["elemental Rb", "solid RbLi₇Si₂O₈ from the Materials Project", "solid RbSi from the Materials Project"]}, "opposite_growth": {"chemical_potentials_from_elements_at_0_K_eV": {"O": -1.1}, "in_equilibrium_with": ["O₂ gas at 1000 K and 1 bar"], "adds_to_formation_energy_eV": 3.86}, "unpaired_electrons": {"+2": 0, "+1": 1, "0": 0}, "capture_of_a_carrier": {"charge_before": 0, "captures": "hole", "zero_phonon_line_eV": 2.98, "relaxation_energy_eV": 1.25, "mean_phonon_energy_meV": 69, "huang_rhys_factor": 18.0, "classical_barrier_to_nonradiative_capture_eV": 0.6, "emission_peak_if_radiative_eV": 1.73, "emission_width_at_300_K_eV": 0.74}}, "structure": {"cell": {"a": 5.458, "b": 5.634, "c": 8.672, "alpha": 83.65, "beta": 74.92, "gamma": 85.94}, "sites": [["Rb", "2i", 0.025, 0.1521, 0.2651], ["Rb", "2i", 0.2911, 0.7256, 0.0205], ["Li", "2i", 0.1971, 0.593, 0.4197], ["Li", "2i", 0.4287, 0.1857, 0.4387], ["Si", "2i", 0.3535, 0.3137, 0.72], ["O", "2i", 0.1398, 0.3581, 0.6128], ["O", "2i", 0.2298, 0.2057, 0.9023], ["O", "2i", 0.4196, 0.8663, 0.3807], ["O", "2i", 0.4994, 0.5598, 0.7191]], "relaxed_in": "r²SCAN", "starting_structure": "a calculated one from the Materials Project"}, "ground_state": {"method": "r²SCAN", "program": "our DFT code", "energy_above_hull_meV_per_atom": 0, "magnetic_order": "none"}, "notes_on_the_results": {"notes": ["Charges from +2 to 0 were calculated, in a supercell of 72 atoms whose images lie 10.3 Å apart. There, at one mean-value k-point, away from Γ, VASP relaxed eight defect structures with PBEsol, and then, with r²SCAN, the best at each charge that the defect held. A relaxation stops, often at its first step in the second functional, once it is predicted to gain under 4 meV more in the first or 8 meV in the second, and that gain is counted. One that runs out of steps may have up to 50 meV left. The size correction (after Kumagai and Oba) uses a static permittivity of 7.0 to 9.9 by axis. Of three sites it is on the one that is lowest at a charge of +2, by 1.23 and 1.27 eV in PBEsol. Its other charges were started only there, and on another site its levels may differ. Of the four sites that O has, only three were calculated.", "Aligned by the mean electrostatic potential, HSE06's valence-band top lies 0.81 eV below r²SCAN's, and its conduction-band bottom 0.14 eV above r²SCAN's, whose gap is 4.78 eV with the supercell's settings. Unless it is said below, a deep level stays put while those edges move, so its depth changes by that edge's shift.", "At a charge of +2, one Si atom nearby moves 1.0 Å away from the site, and then has 4 O at 1.59 to 1.79 Å. At a charge of +1, with one unpaired electron and 80% of the atoms' spin on one Si and three O, its nearest Si (at first 1.62 Å away) moves about 0.15 Å outwards. At a charge of 0, its nearest Si (at first 1.62 Å away) moves about 0.1 Å inwards.", "At a charge of 0 the defect can capture a hole from the valence-band top, which frees 2.98 eV. The atoms then move, by 3.4 amu^½ Å in mass-weighted distance, and give 1.25 eV to phonons, so the emission peaks at 1.73 eV. Of that relaxation, 0.48 eV is the correction for the cell's size, mostly for the ions' polarisation beyond it. The motion and its forces are only those within the cell. By the forces that set off that motion, the phonons' mean energy is 69 meV, and so the Huang–Rhys factor is 18. That makes the band 0.69 eV wide at half its height in the cold, and 0.74 eV at 300 K. The two states' parabolas cross 0.60 eV up, which is the classical barrier to capture without light. Any error in HSE06's gap passes into these energies. Stiff modes rule the phonons' mean energy, so the Huang–Rhys factor is a lower bound. The hole is taken from its band's edge, though by this method it first traps itself in this crystal, by 0.89 eV, which would lower the zero-phonon line by as much. In our tests in GaN, this method's emission peaks were 0.15 to 0.9 eV too low.", "No run was made at a negative charge, since the search stops where PBEsol shows no level of the defect's own for more electrons, so such a state isn't ruled out.", "O₂ is taken as no richer than at 1000 K and 1 bar, and all else is at 0 K. With the Fermi level less than 2.13 eV above the valence-band top its energy is below zero, so it would form until it had pushed the Fermi level back.", "Only the nearest neighbours are listed, so longer bonds may be left out. HSE06 often makes so wide a gap too narrow, by a few tenths of an eV or, in the widest, by over 2 eV, so levels may lie further from one edge or both than is given, and one just inside the true gap may be missed. The edges' error also passes into the formation energies of charged states, and of those with a shallow or localised carrier."]}, "run_times": {"this_property": ["Our DFT code, r²SCAN single point (18 atoms, 36 k-points): 9 s on 4 vCPUs (Intel Xeon).", "Our DFT code, HSE06 single point with band energies (18 atoms, 24 k-points, bands at 1 k-point): 49 s on 16 vCPUs (AMD EPYC).", "Our DFT code, r²SCAN single point with band energies (18 atoms, 84 k-points, bands at 4 k-points): 8 s on 16 vCPUs (Intel Xeon).", "Our DFT code, r²SCAN DFPT Γ-point phonons, permittivity and Born charges with their ground state (18 atoms, 36 k-points, further k-points of its own for the field's response): 1.7 min on 4 vCPUs (Intel Xeon 6975P-C).", "pydefect, finite-size charge corrections, 10 runs: 2 to 4 s each on 4 vCPUs, summing to 22 s.", "Its runs, timed or not, include those on the perfect crystal, and any on an element, but not those behind its hull of competing phases."]}}